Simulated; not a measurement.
{"formula": "Ga2AsP", "space_group": "P-4m2", "property": "point defect", "of": {"defect": "O on As's site"}, "method": {"name": "HSE06 supercell at one k-point, with the atoms held where r²SCAN left them after a search in PBEsol, and corrected for its size", "program": "VASP 6.6.1, with our DFT code for the band gap and the permittivities, and pydefect 0.10.1 for the correction", "known_error": "Twenty donors' levels were 0.13 eV from measured ones on average, but the eight deeper than 0.1 eV were 0.3 off and the worst 1.2."}, "notes": ["Charges from +1 to −1 were calculated, in a supercell of 48 atoms whose images lie 10.4 Å apart. There, at one mean-value k-point, away from Γ, VASP relaxed eight defect structures with PBEsol, and then, with r²SCAN, the best at each charge that the defect held. A relaxation stops, often at its first step in the second functional, once it is predicted to gain under 4 meV more in the first or 8 meV in the second, and that gain is counted. One that runs out of steps may have up to 50 meV left. The size correction (after Kumagai and Oba) uses a static permittivity of 12.3.", "Only the nearest neighbours are listed, so longer bonds may be left out.", "The remaining notes are on the crystal's structure and ground state.", "The gap in r²SCAN is typically 20 to 30% too narrow, by our tests."], "caution": "Some of these results are doubtful; see the notes after them.", "values": {"host_band_gap_eV": 1.89, "stable_charges": [1, -1], "transition_levels": [{"charges": "+1/-1", "above_valence_band_eV": 1.0, "below_conduction_band_eV": 0.89}]}, "structure": {"cell": {"a": 3.929, "c": 5.559}, "sites": [["Ga", "2g", 0, 0.5, 0.2585], ["As", "1a", 0, 0, 0], ["P", "1c", 0.5, 0.5, 0.5]], "relaxed_in": "r²SCAN", "starting_structure": "an ordered model of a disordered alloy, made by putting other elements into a structure from the Materials Project or the Crystallography Open Database and relaxing it with the learned potential PET-OMat"}, "ground_state": {"method": "r²SCAN", "program": "our DFT code", "energy_above_hull_meV_per_atom": 8, "magnetic_order": "none"}, "notes_on_the_results": {"notes": ["VASP then ran HSE06 on three of the defect's structures and on the perfect cell, with the atoms held. Those are the states that were stable in r²SCAN or might become so, and the hybrid hasn't tested any other charge. The valence-band top is the perfect cell's highest level, moved by r²SCAN's step from its k-point to the true top, and the gap of 1.9 eV is HSE06's by our DFT code.", "As the Fermi level rises through the gap, the defect's charge goes from +1 to −1. (+1/−1) lies 1.00 eV above the valence-band top and 0.89 eV below the conduction-band bottom. It takes more than one electron at once (negative U), and there the charge 0 lies 0.14 eV higher.", "Counting from the valence-band top, the study from r²SCAN's energies, in the same gap, has (+1/−1) at 0.89 eV.", "At a charge of +1, it has 4 Ga at 2.16 to 2.20 Å, where As had 4 Ga at 2.43 Å. At a charge of −1, it has 3 Ga at 1.92 to 2.16 Å, where As had 4 Ga at 2.43 Å, and lies 0.8 Å off the site, and one Ga atom has moved 0.8 Å towards the defect's site.", "Another form of this crystal is 4 meV per atom lower, so this one may be unstable to a distortion that this supercell can't hold."]}, "run_times": {"this_property": ["Our DFT code, r²SCAN single point (4 atoms, 96 k-points): 5 s on 4 vCPUs (AMD EPYC).", "Our DFT code, HSE06 single point with band energies (4 atoms, 108 k-points, bands at 1 k-point): 13 s on 16 vCPUs (AMD EPYC).", "Our DFT code, r²SCAN single point with band energies (4 atoms, 216 k-points, bands at 4 k-points): 7 s on 4 vCPUs (AMD EPYC).", "Our DFT code, r²SCAN DFPT Γ-point phonons, permittivity and Born charges with their ground state (4 atoms, 245 k-points, 1,183-point k-mesh for the density and further k-points of its own for the field's response): 41 s on 4 vCPUs (AMD EPYC).", "pydefect, finite-size charge corrections, 12 runs: 2 to 3 s each on 4 vCPUs (AMD EPYC), summing to 26 s.", "Its runs, timed or not, include those on the perfect crystal, and the semilocal search for the defect's structures."]}}